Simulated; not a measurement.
{"formula": "Ba2NiPtO6", "space_group": "P-3m1", "property": "Seebeck coefficient against doping and temperature", "of": {"carriers": "electrons"}, "method": {"name": "Boltzmann equation at a constant relaxation time, on HSE06's bands with spin–orbit coupling, as our own script fitted them to its levels and r²SCAN's", "program": "The DFT code and BoltzTraP2 26.3.1", "known_error": "In our only tests with gaps over 1 eV in r²SCAN, on three oxides and TiCoSb, whose gaps reach 2.2 eV, it fell short of all 14 measured coefficients, typically by a third."}, "notes": ["BoltzTraP2 interpolated the bands from 64 k-points that symmetry leaves distinct, and misses further points near the edges by about 4 meV.", "Each mass is that of one parabolic band with as many electrons and the same conductivity or Seebeck coefficient.", "The values without an axis are for grains of all orientations side by side.", "While one sign of carrier conducts, the coefficient depends on how the relaxation time changes with energy, and not on its length. The second set of values has scattering in proportion to the density of states, which in doped crystals missed measurements by more, nearly always falling short, and sometimes had the wrong sign.", "Doping only moves the Fermi level in the static crystal's bands, which is crude at 10²¹ per cm³. Phonon drag and polarons are left out, and whether the crystal can be so doped or so heated isn't calculated.", "The remaining notes are on the crystal's structure and ground state.", "In a compound of low-spin Fe, Co or Ni without moments, the gap in r²SCAN+U can be too wide as well as too narrow.", "With spin–orbit coupling a gap in r²SCAN+U is usually too narrow, so it needn't be nearer the real one than the gap without."], "caution": "Some of these results are doubtful; see the notes after them.", "values": {"net_doping_per_cm3": [1e+18, 1e+19, 1e+20, 1e+21], "seebeck_coefficient_microvolt_per_K": {"300 K": [-676, -478, -282, -103], "600 K": [-749, -551, -353, -161], "900 K": [-788, -589, -391, -196]}, "seebeck_coefficient_with_scattering_by_density_of_states_microvolt_per_K": {"300 K": [-627, -429, -236, -68], "600 K": [-708, -510, -312, -126], "900 K": [-751, -552, -354, -161]}, "seebeck_coefficient_by_axis_microvolt_per_K": {"a": {"300 K": [-669, -471, -275, -95], "600 K": [-741, -542, -344, -153], "900 K": [-781, -582, -384, -189]}, "c": {"300 K": [-692, -494, -298, -121], "600 K": [-766, -568, -370, -175], "900 K": [-801, -602, -404, -206]}}, "conductivity_over_relaxation_time_1e18_per_ohm_m_s": {"300 K": [0.014, 0.14, 1.3, 12], "600 K": [0.011, 0.11, 1.1, 10], "900 K": [0.0094, 0.094, 0.93, 8.6]}, "conductivity_over_relaxation_time_by_axis_1e18_per_ohm_m_s": {"a": {"300 K": [0.015, 0.15, 1.4, 13], "600 K": [0.012, 0.12, 1.1, 10], "900 K": [0.0092, 0.092, 0.91, 8.3]}, "c": {"300 K": [0.011, 0.11, 1.2, 12], "600 K": [0.011, 0.11, 1.1, 11], "900 K": [0.0098, 0.098, 0.98, 9.4]}}, "fermi_level_above_the_conduction_band_bottom_eV": {"300 K": [-0.14, -0.08, -0.02, 0.07], "600 K": [-0.34, -0.22, -0.1, 0.04], "900 K": [-0.55, -0.38, -0.2, 0.0]}, "conductivity_mass_in_electron_masses": {"300 K": [2.1, 2.1, 2.1, 2.3], "600 K": [2.5, 2.5, 2.5, 2.7], "900 K": [3.0, 3.0, 3.0, 3.3]}, "seebeck_mass_in_electron_masses": {"300 K": [4.1, 4.1, 4.1, 3.7], "600 K": [3.6, 3.6, 3.6, 3.4], "900 K": [3.3, 3.3, 3.2, 3.1]}, "highest_power_factor_over_relaxation_time_1e10_W_per_m_K2_s": {"300 K": 15, "600 K": 27, "900 K": 33}, "doping_at_that_power_factor_per_cm3": {"300 K": 5e+20, "600 K": 8e+20, "900 K": 1e+21}, "seebeck_coefficient_at_that_power_factor_microvolt_per_K": {"300 K": -158, "600 K": -176, "900 K": -196}, "gap_of_these_bands_eV": 2.47}, "structure": {"cell": {"a": 5.672, "c": 5.134}, "sites": [["Ba", "2d", "1/3", "2/3", 0.2148], ["Ni", "1a", 0, 0, 0], ["Pt", "1b", 0, 0, 0.5], ["O", "6i", 0.1495, 0.8505, 0.7703]], "relaxed_in": "r²SCAN+U (U = 2.4 eV on Ni)", "starting_structure": "a calculated one from the Alexandria database"}, "ground_state": {"method": "r²SCAN+U", "program": "dft", "energy_above_hull_meV_per_atom": 14, "magnetic_order": "none"}, "notes_on_the_results": {"notes": ["The bands are r²SCAN's, corrected by a fit to HSE06's own levels at 42 k-points. Near the edges the fit misses a point that is left out of it by about 5 meV, on average.", "The bands have a gap of 2.47 eV, against a gap of 1.12 eV in r²SCAN with spin–orbit coupling.", "Within 0.3 eV of their bottom, the conduction bands have minima at L (3 valleys). Valleys with a barrier of under 15 meV between them count as one.", "The highest power factor is sought among the dopings of 10¹⁷ to 10²¹ per cm³ that give the coefficient the carriers' own sign, and leave the Fermi level within 0.5 eV of the gap. At 900 K it is still rising at one of those limits."]}, "run_times": {"this_property": ["r²SCAN single point, 2 runs (10 atoms): 8 s (80 k-points) and 13 s (384 k-points) on 4 vCPUs (AMD EPYC).", "r²SCAN single point with band energies, 3 runs (10 atoms, 80 k-points): from 8 s (bands at 11 k-points) to 19 s (bands at 74 k-points) on 4 vCPUs (AMD EPYC), summing to 36 s.", "r²SCAN+SOC single point with band energies, 3 runs (10 atoms, 80 k-points): from 8 s (bands at 19 k-points) to 17 s (bands at 51 k-points) on 16 vCPUs (Intel Xeon), summing to 40 s.", "r²SCAN+SOC single point with band energies (10 atoms, 80 k-points, bands at 10 k-points): 42 s on 4 vCPUs (Intel Xeon).", "Gaussian-process model of a hybrid's correction to the bands, 3 runs: 1 s each on 4 vCPUs (AMD EPYC), summing to 3 s.", "HSE06+SOC single point with band energies, 2 runs (10 atoms, 36 k-points, light settings): 89 s (bands at 18 k-points) and 1.7 min (bands at 14 k-points) on 16 vCPUs (Intel Xeon).", "BoltzTraP2, band interpolation and Boltzmann transport (10 atoms, 8 bands, 64 irreducible k-points): 4 s on 4 vCPUs (AMD EPYC).", "BoltzTraP2, band interpolation and search for valleys (10 atoms, 8 bands, 64 irreducible k-points): 2 s on 4 vCPUs (AMD EPYC).", "Together these used 68 vCPU-minutes."]}}